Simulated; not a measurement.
{"formula": "Cs2LiVS4", "space_group": "Fddd", "property": "orbital make-up of the electronic states", "method": {"name": "r²SCAN+rVV10, with Löwdin's projections of the states", "program": "our DFT code", "known_error": "In our tests on 61 crystals, our DFT code and VASP agreed within 0.05 eV on a centre and 1 point on a share nine times in ten, but another choice of orbitals often changes a share by 10 to 60% of itself, and typically moves a centre by 0.1 eV, or by 0.3 for an early metal's d and 0.7 for a metal's p."}, "notes": ["Our DFT code projects the states on free atoms' orbitals, made orthogonal by Löwdin's method, and our own script averages over energy, so counts and shares are approximate.", "A shell's centre is the mean energy of the middle 80% of its filled states, over all its element's atoms, and its marks are the means around their 10% and 90% points. Its count includes its share of the bonds, so a formally empty shell has one too.", "Energies are from the valence-band top, and states are counted down to −17 eV. A shell may have gaps between its marks, so its centre is a mean and needn't be a level. Weight in a distant band can pull a mark far out, and the centre too.", "The shares of the highest filled and the lowest empty state are means over any states that are degenerate with them. Those within 0.3 eV can differ, since a flatter band nearby can outweigh that state.", "The rest of the states lies in shells that aren't named, such as most elements' outer s, or in no orbital, as between the atoms. Most metals' empty p shells aren't projected on, so their neighbours' counts and shares take in part of that weight.", "The empty d shell of Cs isn't projected on, so the other atoms' shares take in part of that weight.", "These states are calculated without spin–orbit coupling, which would split Cs 5p.", "The remaining notes are on the crystal's structure and ground state.", "The gap in r²SCAN+rVV10 is typically 20 to 30% too narrow, by our tests."], "structure": {"origin_choice": 2, "cell": {"a": 5.831, "b": 13.601, "c": 24.207}, "sites": [["Cs", "16g", 0.125, 0.125, 0.4475], ["Li", "8a", 0.125, 0.125, 0.125], ["V", "8b", 0.125, 0.125, 0.625], ["S", "32h", 0.0921, 0.2847, 0.9257]], "relaxed_in": "r²SCAN+rVV10", "starting_structure": "a measured one from the Crystallography Open Database"}, "values": {"filled_shells": {"Cs 5p": {"electrons_per_atom": 6.0, "centre_eV": -7.38, "lower_mark_eV": -7.6, "upper_mark_eV": -7.2}, "V 3d": {"electrons_per_atom": 3.7, "centre_eV": -2.12, "lower_mark_eV": null, "upper_mark_eV": -1.8}, "S 3p": {"electrons_per_atom": 4.8, "centre_eV": -1.58, "lower_mark_eV": -2.5, "upper_mark_eV": -0.3}}, "shares_within_0.3_eV_of_the_valence_band_top_percent": {"S 3p": 97, "the rest": 2}, "shares_within_0.3_eV_of_the_conduction_band_bottom_percent": {"V 3d": 69, "S 3p": 22, "the rest": 8}, "shares_of_the_highest_filled_state_percent": {"S 3p": 99, "the rest": 1}, "shares_of_the_lowest_empty_state_percent": {"V 3d": 71, "S 3p": 18, "the rest": 12}}, "ground_state": {"method": "r²SCAN+rVV10", "program": "our DFT code", "energy_above_hull_meV_per_atom": 0, "magnetic_order": "none"}, "notes_on_the_results": {"notes": ["Part of V 3d lies far down, among the s bands, which pull its lower mark down to −5.1 eV, so that isn't given as a value.", "The highest energy at which Cs 5p holds most of the states is −7.16 eV, and the next band begins 4.30 eV above that."]}, "run_times": {"this_property": ["Our DFT code, r²SCAN+rVV10 single point with density of states (16 atoms, 5×5×5 k-mesh, 11×11×11 k-mesh for the density of states): 51 s on 16 vCPUs (AMD EPYC)."]}}